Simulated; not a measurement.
{"formula": "Sc2GeSi", "space_group": "P2_1/m", "property": "relaxed structure and formation energy", "method": {"name": "r²SCAN", "program": "dft", "known_error": "On alloys and other crystals with few anions or none in our tests, it missed measured formation enthalpies by 0.05 eV per atom and volumes by 1.5% on average. Its competing phases and elements may have used any of our builds. Put on one zero, their energies agreed within 0.13 meV per atom in nine of ten, but about one magnetic run in fifty ended in another state."}, "notes": ["A learned potential took the relaxation's first steps, and DFT finished it. No distortion of lower symmetry was looked for, except any that an order of spins or orbitals brings, so the crystal may be unstable against one.", "The hull is built from a list of measured and predicted phases of these elements, in the same method. Most of those were relaxed by a learned potential and then loosely by DFT, which in a few left the potential's cell as it was.", "In our tests the cohesive energies of 22 transition metals missed by 0.4 eV per atom on average, and a compound carries its elements' errors in proportion.", "The states at the Fermi level are averaged over about 0.1 eV.", "A label such as Sc1 counts that element's sites, in the structure's order.", "The formation energy is relative to hcp Sc (ferromagnetic in r²SCAN, unlike the real metal; the moments lower that metal by about 40 meV per Sc atom), diamond Ge and diamond Si.", "Our list of phases has no other structure of this formula, so none was compared."], "values": {"formation_energy_eV_per_atom": -0.874, "energy_above_hull_meV_per_atom": 8, "cohesive_energy_eV_per_atom": 5.02, "band_gap_eV": 0.0, "states_at_fermi_level_per_eV_per_atom": 0.46, "unenhanced_sommerfeld_coefficient_mJ_per_K2_per_mol_of_atoms": 1.09, "density_g_per_cm3": 4.27, "volume_Å3_per_atom": 18.55, "magnetic_order": "none", "dimensions_of_bonding": 3, "is_polar": false, "nearest_neighbours_Å": {"Ge–Si": 2.51, "Sc–Si": 2.76, "Sc–Ge": 2.77}, "neighbours": {"Sc1": "4 Ge (1 at 2.77, 2 at 2.79 and 1 at 2.98 Å), 3 Si (2 at 2.77 and 1 at 2.99 Å) and 6 Sc (2 at 3.30, 2 at 3.53 and 2 at 3.57 Å)", "Sc2": "4 Si (1 at 2.76, 2 at 2.77 and 1 at 3.01 Å), 3 Ge (2 at 2.80 and 1 at 3.00 Å) and 6 Sc (2 at 3.34, 2 at 3.49 and 2 at 3.53 Å)", "Ge": "2 Si at 2.51 Å and 7 Sc at 2.77 to 3.00 Å", "Si": "2 Ge at 2.51 Å and 7 Sc at 2.76 to 3.01 Å"}, "shortest_distances_of_other_pairs_Å": {"Ge–Ge": 3.71, "Si–Si": 3.71}, "lowest_mixture_of_other_formulas": [{"formula": "ScGe", "space_group": "Cmcm", "share_of_atoms": 0.5, "formation_energy_eV_per_atom": -0.895, "structure_is_from": "the Materials Project"}, {"formula": "ScSi", "space_group": "Cmcm", "share_of_atoms": 0.5, "formation_energy_eV_per_atom": -0.87, "structure_is_from": "the Materials Project"}], "energy_above_that_mixture_meV_per_atom": 8}, "structure": {"cell": {"a": 5.379, "b": 3.71, "c": 7.81, "beta": 107.79}, "sites": [["Sc", "2e", 0.2028, 0.25, 0.429], ["Sc", "2e", 0.7113, 0.25, 0.9328], ["Ge", "2e", 0.621, 0.25, 0.2928], ["Si", "2e", 0.1237, 0.25, 0.7921]], "relaxed_in": "r²SCAN", "before_relaxation": {"source": "a calculated one from the Alexandria database", "space_group": "P2_1/m", "cell": {"a": 5.39, "b": 3.734, "c": 7.813, "beta": 107.93}, "sites": [["Sc", "2e", 0.201, 0.25, 0.4286], ["Sc", "2e", 0.7117, 0.25, 0.9335], ["Ge", "2e", 0.6196, 0.25, 0.2928], ["Si", "2e", 0.123, 0.25, 0.7924]]}}, "notes_on_the_results": {"notes": ["The relaxed crystal is itself among the listed phases, one from Alexandria.", "No lower state came from starting with parallel or opposed spins."]}, "run_times": {"relaxation_and_ground_state": ["The learned potential PET-MAD, first guess at the structure, which DFT may not use (8 atoms): 13 s on 4 vCPUs (AMD EPYC).", "r²SCAN single point, 10 runs (8 atoms): from 11 s (240 k-points, light settings) to 29 s (240 k-points, spin-polarised, light settings) on 4 vCPUs (AMD EPYC), summing to 3.0 min.", "r²SCAN single point, 3 runs: from 8 s to 11 s (both of those: 16 atoms, 120 k-points, spin-polarised, light settings) on 16 vCPUs (AMD EPYC), summing to 28 s.", "r²SCAN relaxation, 2 runs (8 atoms): 11 s (240 k-points, 5 steps) and 19 s (600 k-points, 4 steps) on 16 vCPUs (AMD EPYC).", "r²SCAN single point with band energies (8 atoms, 288 k-points, bands at 426 k-points): 10 s on 16 vCPUs (AMD EPYC).", "Together these used 31 vCPU-minutes."]}}